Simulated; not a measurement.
{"formula": "AgSn2GeAs4", "space_group": "I-42m", "property": "orbital make-up of the electronic states", "method": {"name": "r²SCAN+rVV10, with Löwdin's projections of the states", "program": "our DFT code", "known_error": "In our tests on 61 crystals, our DFT code and VASP agreed within 0.05 eV on a centre and 1 point on a share nine times in ten, but another choice of orbitals often changes a share by 10 to 60% of itself, and typically moves a centre by 0.1 eV, or by 0.3 for an early metal's d and 0.7 for a metal's p."}, "notes": ["Our DFT code projects the states on free atoms' orbitals, made orthogonal by Löwdin's method, and our own script averages over energy, so counts and shares are approximate.", "A shell's centre is the mean energy of the middle 80% of its filled states, over all its element's atoms, and its marks are the means around their 10% and 90% points. Its count includes its share of the bonds, so a formally empty shell has one too.", "Energies are from the Fermi level, and states are counted down to −12 eV, or −17 for Sn 5s, Sn 5p, Ge 4s, Ge 4p, As 4s and As 4p. A shell may have gaps between its marks, so its centre is a mean and needn't be a level. Weight in a distant band can pull a mark far out, and the centre too.", "Densities of states are of both spins, and are converged to about 5%, except beside narrow peaks and in dips. Those at the Fermi level are averaged over about 0.1 eV, so beside a steep edge they take in its tail.", "The rest of the states lies in shells that aren't named, such as most elements' outer s, or in no orbital, as between the atoms. Most metals' empty p shells aren't projected on, so their neighbours' counts and shares take in part of that weight.", "These states are calculated without spin–orbit coupling, which would split Sn 5p."], "structure": {"cell": {"a": 6.105, "c": 11.553}, "sites": [["Ag", "2a", 0, 0, 0], ["Sn", "4d", 0, 0.5, 0.25], ["Ge", "2b", 0, 0, 0.5], ["As", "8i", 0.2416, 0.2416, 0.3861]], "relaxed_in": "r²SCAN+rVV10", "starting_structure": "a calculated one from the Alexandria database"}, "values": {"filled_shells": {"Ag 4d": {"electrons_per_atom": 9.7, "centre_eV": -5.22, "lower_mark_eV": -5.8, "upper_mark_eV": -3.4}, "Sn 5s": {"electrons_per_atom": 1.4, "centre_eV": -8.45, "lower_mark_eV": -12.9, "upper_mark_eV": -3.4}, "Sn 5p": {"electrons_per_atom": 2.2, "centre_eV": null, "lower_mark_eV": null, "upper_mark_eV": -2.2}, "Ge 4s": {"electrons_per_atom": 1.4, "centre_eV": -10.35, "lower_mark_eV": -13.8, "upper_mark_eV": -5.7}, "Ge 4p": {"electrons_per_atom": 2.4, "centre_eV": null, "lower_mark_eV": null, "upper_mark_eV": -2.7}, "As 4s": {"electrons_per_atom": 1.7, "centre_eV": -11.93, "lower_mark_eV": -13.6, "upper_mark_eV": -5.6}, "As 4p": {"electrons_per_atom": 3.6, "centre_eV": -4.11, "lower_mark_eV": -7.8, "upper_mark_eV": -1.7}}, "states_at_the_fermi_level_per_eV_per_atom": 0.28, "mean_states_per_eV_per_atom_in_ranges_from_the_fermi_level": {"−1.5 to 0 eV": 0.12, "−0.3 to 0 eV": 0.23, "0 to 0.3 eV": 0.42, "0 to 1.5 eV": 0.53}, "shares_at_the_fermi_level_percent": {"As 4p": 43, "Sn 5p": 17, "Sn 5s": 16, "As 4s": 9, "Ge 4s": 5, "Ge 4p": 3, "Ag 4d": 2, "the rest": 5}, "states_at_the_fermi_level_per_eV_per_atom_of_its_element": {"Ag 4d": 0.035, "Sn 5s": 0.17, "Sn 5p": 0.19, "Ge 4s": 0.11, "Ge 4p": 0.073, "As 4s": 0.052, "As 4p": 0.24}}, "ground_state": {"method": "r²SCAN+rVV10", "program": "our DFT code", "energy_above_hull_meV_per_atom": 101, "magnetic_order": "none"}, "notes_on_the_results": {"notes": ["Part of Sn 5p lies far down, among the s bands, which pull its lower mark down to −12.2 eV, and can pull its centre too, which comes out at −5.02 eV, so neither is given as a value.", "Part of Ge 4p lies far down, among the s bands, which pull its lower mark down to −12.4 eV, and can pull its centre too, which comes out at −5.71 eV, so neither is given as a value.", "Within 1.5 eV of the Fermi level the density of states, per eV and atom and averaged over about 0.1 eV, is highest (0.97) at +0.50 eV. It stays above half of that from +0.23 to +1.03 eV. Within 1.5 eV of the Fermi level it is lowest (0.011) at −1.05 eV."]}, "run_times": {"this_property": ["Our DFT code, r²SCAN+rVV10 single point with density of states (8 atoms, 7×7×7 k-mesh, 12×12×12 k-mesh for the density of states): 55 s on 16 vCPUs (Intel Xeon)."]}}